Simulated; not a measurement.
{"formula": "NaLiPu2Br8", "space_group": "P2/m", "property": "refractive index and optical absorption", "method": {"name": "r²SCAN+rVV10 by independent particles, moved to HSE06's gap, without excitons, local fields, phonons or spin–orbit coupling", "program": "dft", "known_error": "We have no test on magnets, and in our tests on 54 other crystals with direct gaps over 1.2 eV, it missed the refractive index measured below the gap by 3% on average."}, "notes": ["Spin–orbit coupling, which is left out, splits a partly filled f shell, and may change the gap and this spectrum markedly.", "The onsets share the error of HSE06's gap. We have no test on such magnets, and in our tests on four magnetic dioxides of actinides HSE06 missed the measured gap by 0.3 eV on average.", "The remaining notes are on the crystal's structure and ground state.", "A partly filled 5f shell has several states in r²SCAN, and a calculation can end in one that is up to 0.1 eV per atom above the lowest, with another gap and another ranking of the magnetic orders.", "r²SCAN puts the filled 5f levels of plutonium too high and the empty ones too low, so the real gap may be much wider than r²SCAN's, as it was by 1.5 to 2 eV in our tests of three dioxides.", "With spin–orbit coupling a gap in r²SCAN+rVV10 is usually too narrow, so it needn't be nearer the real one than the gap without.", "r²SCAN+rVV10 can choose the wrong magnetic order, or give one to a crystal that really has none."], "caution": "Some of these results are doubtful; see the notes after them.", "structure": {"cell": {"a": 6.45, "b": 8.696, "c": 6.773, "beta": 92.52}, "sites": [["Na", "1a", 0, 0, 0], ["Li", "1b", 0, 0.5, 0], ["Pu", "2l", 0.5, 0.254, 0.5], ["Br", "2m", 0.2633, 0, 0.6544], ["Br", "2n", 0.2571, 0.5, 0.6628], ["Br", "4o", 0.2328, 0.264, 0.1593]], "relaxed_in": "r²SCAN+rVV10", "starting_structure": "a calculated one from the Alexandria database"}, "values": {"refractive_index_at_long_wavelengths": 1.78, "electronic_permittivity": 3.18, "refractive_index_at_589_nm": 1.81, "refractive_index_at_589_nm_by_polarisation": {"at 38° from a": 1.76, "along b": 1.83, "at 41° from c": 1.84}, "birefringence_at_long_wavelengths": 0.074, "birefringence_at_589_nm": 0.081, "abbe_number": 38, "onset_of_direct_absorption_at_1_per_μm_eV": 3.92, "onset_above_band_gap_eV": 0.48, "onset_of_direct_absorption_at_10_per_μm_eV": 5.37, "direct_absorption_at_589_nm_per_μm": 0, "efficiency_of_an_ideal_solar_cell_0.5_μm_thick_by_direct_absorption_percent": 0.3}, "ground_state": {"method": "r²SCAN+rVV10", "program": "dft", "energy_above_hull_meV_per_atom": 51, "magnetic_order": "antiferromagnetic"}, "notes_on_the_results": {"notes": ["Every transition is moved up by 2.38 eV, which makes the least direct gap 3.44 eV, as in HSE06. That is also its band gap.", "The transition across r²SCAN+rVV10's least direct gap is forbidden or nearly so: its Kane energy 2|p|²/m is under 0.01 eV. The first transition at that point whose mean Kane energy is 1 eV or more lies 2.86 eV higher.", "Direct absorption that is under 1 per μm, but can still matter in a thick piece, begins at the least direct gap of 3.44 eV.", "Some polarisation reaches 1 per μm at 3.69 eV, but from 4.01 to 4.92 eV none does, and only at 5.02 eV do they all. The first polarisation lies at 4° from a and the last at 33° from a, 29° apart. In between, the strongest absorption falls back to 0.00 per μm, at 4.32 eV.", "Up to 10 eV, the mean ε₂, smoothed by 0.1 eV, has peaks of 2.6 at 6.4 eV, 3.8 at 8.1 eV and 3.9 at 9.0 eV.", "The shift exceeds the gap that it corrects, so the strength of the absorption near the edge is uncertain. Where that absorption is strong, the index is uncertain too, even at long wavelengths. In a magnet one shift for all transitions is crude, and those within an ion's own shell, which colour many such crystals, are missing. With Pu, spin–orbit coupling could lower the edge by anything from almost nothing to about 1.2 eV, and no value from this spectrum is corrected for that. If p, d or f levels of Pu form a band edge, spin–orbit coupling mixes them, which can brighten a weak or forbidden transition, though not one that parity forbids, and can shrink the spread between polarisations. r²SCAN+rVV10 misplaces the f levels of Pu, so the transitions from or to them are unreliable.", "A weaker band lies below the main absorption, and the onset at 1 per μm may be either's.", "The remaining notes are on the crystal's structure and ground state.", "The ground state's moments on plutonium are the spins alone, without the orbital moments that spin–orbit coupling brings. The real moments on plutonium, and their order, may be quite different, or they may vanish."]}, "run_times": {"this_property": ["HSE06 single point with band energies, 2 runs (24 atoms, 12 k-points, bands at 6 k-points, spin-polarised): 11 to 42 min each on 32 vCPUs (Intel Xeon).", "PBEsol+U single point, 2 runs (24 atoms, 4 k-points, spin-polarised): 21 to 42 s each on 4 vCPUs (Intel Xeon).", "PBEsol+U search for the lowest filling of the orbitals (24 atoms, 4 k-points, spin-polarised, light settings): 6.0 min on 4 vCPUs (Intel Xeon).", "r²SCAN+rVV10 single point with independent-particle optics, 2 runs (24 atoms, 48 k-points, spin-polarised): 2.3 min (1 k-point for the optics, 87 empty bands) and 43 min (179 empty bands, k·p interpolation between the k-points) on 16 vCPUs (Intel Xeon).", "Together these used 41 vCPU-hours."]}}